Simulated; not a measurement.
{"formula": "Cs2WBr4F2", "space_group": "C2/m", "property": "band gap", "method": {"name": "HSE06, without phonons or spin–orbit coupling", "program": "dft", "known_error": "In our one test on a magnet of a 4d or 5d metal HSE06's gap was about 2 eV wider than the measured one, and in 44 magnetic insulators of 3d metals it missed by 0.7 eV on average."}, "notes": ["Whether the gap is direct is judged in the zone of the magnetic cell, which is twice as large as the crystal's primitive cell and folds its bands.", "Spin–orbit coupling, which is left out, may change this gap.", "An atomic sphere holds only a third to three quarters of a 4d or 5d ion's spin.", "The remaining notes are on the crystal's structure and ground state.", "The magnetic orders were compared without spin–orbit coupling, which is strong on W, and can change which is lowest.", "r²SCAN+U+rVV10 can choose the wrong magnetic order, or give one to a crystal that really has none."], "caution": "Some of these results are doubtful; see the notes after them.", "structure": {"cell": {"a": 12.128, "b": 7.496, "c": 6.056, "beta": 103.25}, "sites": [["Cs", "4i", 0.3286, 0, 0.6623], ["W", "2a", 0, 0, 0], ["Br", "8j", 0.0948, 0.2434, 0.8083], ["F", "4i", 0.1307, 0, 0.2544]], "relaxed_in": "r²SCAN+U+rVV10 (U = 3 eV on W)", "starting_structure": "a calculated one from the Alexandria database"}, "values": {"band_gap_eV": 1.74, "gap_type": "indirect", "least_direct_gap_eV": 1.82, "band_gap_with_spin_orbit_eV": null, "sizes_of_the_largest_moments_within_atomic_spheres_μB": {"W": 0.85}}, "ground_state": {"method": "r²SCAN+U+rVV10", "program": "dft", "energy_above_hull_meV_per_atom": 27, "band_gap_eV": 1.94, "band_gap_with_spin_orbit_eV": 1.91, "magnetic_order": "antiferromagnetic"}, "notes_on_the_results": {"notes": ["HSE06's state is the lower of two that were found with the d or f orbitals filled differently, by 20 meV per atom.", "HSE06 with spin–orbit coupling isn't set up here for magnets. The change that the coupling makes in r²SCAN+U+rVV10 would leave a gap of 1.71 eV, but what it does to this partly filled shell there needn't hold in HSE06.", "The remaining notes are on the crystal's structure and ground state.", "The gap in r²SCAN+U+rVV10 may be too narrow, but a U on Mo or W can also open a gap in a crystal that is really a metal."]}, "run_times": {"this_property": ["HSE06 single point with band energies, 2 runs (18 atoms, 18 k-points, bands at 6 k-points, spin-polarised): 50 s to 1.9 min each on 32 vCPUs (Intel Xeon).", "PBEsol+U single point, 2 runs (18 atoms, 6 k-points, spin-polarised): 11 to 17 s each on 4 vCPUs (Intel Xeon).", "PBEsol+U search for the lowest filling of the orbitals (18 atoms, 6 k-points, spin-polarised, light settings): 3.7 min on 4 vCPUs (Intel Xeon).", "Together these used 1.8 vCPU-hours."]}}